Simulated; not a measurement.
{"formula": "NiSbSe4", "space_group": "P2/m", "property": "electric field gradients and quadrupole couplings", "method": {"name": "r²SCAN+rVV10", "program": "our DFT code", "known_error": "In our tests on 74 crystals, none a known magnet or with a U, 83 quadrupole couplings lay typically 10% from the measured ones, but small ones can be far off, and in four salts with nearly degenerate d orbitals Fe's Mössbauer splittings were mostly 1.6 to 3 times too large."}, "notes": ["The gradients are for atoms at rest. Vzz is the tensor's principal value of largest size. A coupling is the size of eQVzz/h, for the isotope's tabulated quadrupole moment Q (Stone, IAEA, INDC(NDS)-0833, 2021). A site's number counts its element's sites in the structure's order.", "Spin–orbit coupling is left out, which can move the gradients at and beside Sb. In our tests it moved some heavy elements' by next to nothing, and Bi's in Bi₂Se₃ by over half.", "The gradient at Ni is less sure than the known error says. In our repeats of gradients over 0.3 × 10²¹ V/m² that passed our other checks, our DFT code's and VASP's sizes differed by over a quarter at 17 of 48 sites of Ni and 12 of 44 of Ir, against 4% of all others.", "The gradients are those of the magnetic state, whose order, uneven filling of the orbitals or slight distortion can give a site a gradient or an asymmetry that the structure's symmetry forbids. Where it makes a site's atoms differ, the largest is given. An NQR line leaves out the hyperfine field of that order, which would split it.", "The remaining notes are on the crystal's structure and ground state.", "Without a U, r²SCAN+rVV10 can turn an insulating sulfide or selenide with moments into a metal, as r²SCAN did GaV₄S₈ in our tests, though most such metals had no gap in HSE06 either."], "caution": "Some of these results are doubtful; see the notes after them.", "values": {"sites": {"Ni": {"Vzz_1e21_V_per_m2": 1.08, "asymmetry": 0.18, "isotope": "61Ni", "quadrupole_coupling_size_MHz": 4.23, "highest_NQR_line_MHz": 2.12}, "Sb": {"Vzz_1e21_V_per_m2": -3.57, "asymmetry": 0.84, "Vzz_axis": "towards a neighbouring Se", "isotope": "121Sb", "quadrupole_coupling_size_MHz": 46.8, "highest_NQR_line_MHz": 12.7}, "Se1": {"Vzz_1e21_V_per_m2": 8.44, "asymmetry": 0.89}, "Se2": {"Vzz_1e21_V_per_m2": 9.43, "asymmetry": 0.74}}}, "structure": {"cell": {"a": 6.298, "b": 3.669, "c": 6.246, "beta": 108.14}, "sites": [["Ni", "1a", 0, 0, 0], ["Sb", "1e", 0.5, 0.5, 0], ["Se", "2m", 0.2227, 0, 0.7435], ["Se", "2n", 0.2117, 0.5, 0.2354]], "relaxed_in": "r²SCAN+rVV10", "starting_structure": "a calculated one from the Alexandria database"}, "ground_state": {"method": "r²SCAN+rVV10", "program": "our DFT code", "energy_above_hull_meV_per_atom": 83, "magnetic_order": "antiferromagnetic", "kind_of_order_is_decided_in_this_method": false}, "notes_on_the_results": {"notes": ["By Löwdin's projections, Sb's p orbital along the axis of Vzz holds 0.87 electrons, and the two across it 0.86 each on average. These counts move charge from anions to cations, so they compare only between sites with like neighbours, and to about 0.03 electron. In our tests an imbalance of under 0.2 electron followed the gradient poorly.", "At Ni, Se1 and Se2, a coarser mesh of k-points may change the gradient by up to a quarter, or by 0.04 × 10²¹ V/m² where it is small.", "Where the asymmetry is near 1, Vzz's sign and axis say little.", "The remaining notes are on the crystal's structure and ground state.", "The magnetic order is undecided, since the lowest states are too close to rank with confidence. DFT often gives a metal weak moments that the real one lacks, so this one's may not be real."]}, "run_times": {"this_property": ["Our DFT code, r²SCAN+rVV10 single point with electric field gradients, 2 runs (12 atoms, spin-polarised): 33 s (7×7×7 k-mesh) and 2.0 min (9×9×9 k-mesh) on 16 vCPUs.", "Our DFT code, r²SCAN+rVV10 single point (12 atoms, 384 k-points, spin-polarised): 1.7 min on 16 vCPUs (Intel Xeon).", "Together these used 68 vCPU-minutes."]}}